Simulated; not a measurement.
{"formula": "Sc4C2PS", "space_group": "P-6m2", "property": "plasma frequency and Fermi velocity", "method": {"name": "r²SCAN", "program": "The DFT code and BoltzTraP2 26.3.1", "known_error": "In our tests on 28 metals, its plasma frequencies missed the measured ones by 13% in the median and were mostly too high, most of all in the magnets Fe and FeSn, at 1.7 and 2.6 times the measured."}, "notes": ["BoltzTraP2 interpolated the bands from 375 irreducible k-points. The sums over the Fermi surface are at 300 K, without spin–orbit coupling. The plasma frequency is Drude's, unscreened. All electrons are taken to have one mean free path λ, which isn't calculated. Correlations that make electrons heavier are left out."], "values": {"plasma_frequency_eV": 3.55, "rms_fermi_velocity_1e5_m_per_s": 7.44, "resistivity_times_mean_free_path_1e-16_ohm_m2": 29.7, "lowest_plasma_frequency_eV": 0.37, "highest_plasma_frequency_eV": 4.34, "resistivity_times_mean_free_path_along_best_axis_1e-16_ohm_m2": 20.0, "resistivity_times_mean_free_path_along_worst_axis_1e-16_ohm_m2": 934}, "structure": {"cell": {"a": 3.412, "c": 12.285}, "sites": [["Sc", "2g", 0, 0, 0.3562], ["Sc", "2h", "1/3", "2/3", 0.1551], ["C", "2i", "2/3", "1/3", 0.2562], ["P", "1a", 0, 0, 0], ["S", "1d", "1/3", "2/3", 0.5]], "relaxed_in": "r²SCAN", "starting_structure": "a calculated one from the Open Quantum Materials Database"}, "ground_state": {"method": "r²SCAN", "program": "dft", "energy_above_hull_meV_per_atom": 97, "magnetic_order": "none"}, "notes_on_the_results": {"notes": ["The plasma frequency is 4.34 eV in the ab plane and 0.37 along c, with a root mean square of 3.55. On their own k-mesh, these sums have 0.13 states per eV and atom at the Fermi level.", "The resistivity times λ is 20.0 × 10⁻¹⁶ Ω m² in the ab plane and 934 along c, with a harmonic mean of 29.7."]}, "run_times": {"this_property": ["r²SCAN single point with band energies, 2 runs (8 atoms, 576 k-points): 12 s (bands at 72 k-points) and 16 s (bands at 160 k-points) on 4 vCPUs (AMD EPYC).", "r²SCAN single point with band energies, 3 runs (8 atoms, 576 k-points): from 5 s to 8 s (both of those: bands at 320 k-points) on 16 vCPUs (AMD EPYC), summing to 19 s.", "BoltzTraP2, band interpolation and Boltzmann transport, 3 runs (8 atoms, 5 bands): from 6 s (72 irreducible k-points) to 6 s (375 irreducible k-points) on 4 vCPUs (Intel Xeon), summing to 18 s.", "Together these used 8.1 vCPU-minutes."]}}